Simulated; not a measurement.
{"material": "amorphous Zr₆₅Hf₂₂Al₁₃ oxide", "family": "optical oxide films and glasses", "design": {"base": "Zr", "second": "Hf", "second_percent": 22, "third": "Al", "third_percent": 13, "fourth": null, "fourth_percent": 0}, "nominal_atomic_percent": {"Al": 4.43, "Hf": 7.5, "O": 65.93, "Zr": 22.15}, "method": "One cell of this glass, which learned potentials quenched from the melt and DFT then relaxed. One cell's values scatter about the glass's. Springs kept the hot anions from pairing. So fast a quench leaves more disorder than a real glass has, and the composition may really crystallise or unmix. VASP then calculated the cells in r²SCAN+rVV10 at one k-point, without spin. A cell counts as relaxed if no force is over 0.15 eV/Å. A learned potential proposes how the ions follow a strain or a field, and directions in which it slides are pinned. That can leave one cell's modulus a fifth too high. The moduli are Voigt's averages, an upper bound. Neighbours are counted within 1.32 times the cation's usual distance to its three nearest anions, and their means are over the cations. The mean bond length averages each kind of bond's median. The formation energy is from the elements' crystals and molecules, whose runs had their own cutoff and k-meshes, with no correction. The electrons' responses are plain r²SCAN's. The spectrum is of independent electrons on a finer mesh, with the empty bands raised by HSE06's shift. Tauc's line is fitted where α is 30,000 to 200,000 per cm, and no gap is given where it ends well below the cells' lowest transitions. The index is at 633 nm, from ε∞ in a finite field, with that spectrum's dispersion.", "check_against_measurements": {"summary": "Against measurements on dense films and bulk glasses of oxides and oxynitrides, this method's mean error, and its root-mean-square error in a change, were: density 1% low and 5% (45 cases); Young's modulus 18% low and 21% (29 cases); index 1% high and 3% (34 cases); dielectric constant κ 3% low and 37% (76 cases); Tauc gap 13% low and 23% (31 cases, and 1 with no value). Over amorphous materials of all sorts, they were 1% high and 2% for 50 bond lengths, and 1% high and 13% for 53 coordination numbers. No formation energy or thermal conductivity was compared.", "properties": {"density": {"bar": "met", "least_change_taken_as_resolved": "12%"}, "Young's modulus": {"bar": "missed, with an error in a change of 21% (23% among films), against a bar of 11% and 64% for predicting no change", "least_change_taken_as_resolved": "26%"}, "refractive index": {"bar": "missed, with an error in a change of 4.1% among films, against a bar of 3.5% and 19% for predicting no change", "least_change_taken_as_resolved": "7%"}, "dielectric constant κ": {"bar": "missed, with an error in a change of 37% (45% among films), against a bar of 15% and 90% for predicting no change", "least_change_taken_as_resolved": "57%"}, "Tauc gap": {"bar": "missed, with an error in a change of 23%, against a bar of 9% and 39% for predicting no change", "least_change_taken_as_resolved": "26%"}, "mean bond length": {"bar": "missed, with an error in a change of 2.7% among films, against a bar of 2% and 22% for predicting no change", "least_change_taken_as_resolved": "4%"}, "mean coordination number": {"bar": "missed, with an error in a change of 13% (15% among films), against a bar of 10% and 69% for predicting no change", "least_change_taken_as_resolved": "17%"}}}, "known_limit": "In the comparison with measurements, five of nine films with much La or Zr had a calculated κ of 1.6 to 1.8 times the measured one, though two of LaLuO₃ had a third too little. So a rise in κ that comes from adding either may not be real.", "atoms_in_the_cell": {"Al": 4, "Hf": 8, "O": 66, "Zr": 22}, "density_g_per_cm3": 6.428, "youngs_modulus_gpa": 162.675, "mean_coordination": 6.5, "mean_bond_length_angstrom": 2.107, "formation_energy_ev_per_atom": -3.657, "bulk_modulus_gpa": 159.067, "shear_modulus_gpa": 61.177, "failures": [], "structure_from_the_learned_potential": {"cubic_cell_side_angstrom": 10.595, "positions_angstrom": {"Al": [[4.369, 5.368, 0.078], [3.001, 1.069, 4.754], [5.699, 7.116, 8.178], [0.454, 9.357, 6.982]], "Hf": [[1.252, 3.423, 5.946], [3.882, 1.22, 0.441], [8.34, 7.499, 2.936], [3.046, 3.798, 3.166], [6.55, 5.506, 5.022], [7.454, 5.973, 10.59], [3.247, 6.575, 4.982], [3.307, 2.095, 8.101]], "O": [[4.356, 4.543, 1.817], [6.888, 3.562, 3.83], [4.811, 5.694, 8.733], [9.931, 10.569, 6.308], [2.893, 3.914, 7.259], [8.458, 5.643, 4.08], [5.388, 6.811, 0.617], [0.025, 8.417, 10.304], [10.221, 2.978, 7.171], [10.324, 2.926, 1.735], [7.859, 4.654, 8.909], [10.361, 7.142, 2.548], [5.333, 1.954, 7.234], [10.36, 10.024, 3.496], [5.996, 4.352, 10.508], [10.031, 0.308, 9.175], [5.17, 9.47, 2.293], [6.502, 7.288, 3.843], [1.549, 4.926, 1.688], [1.008, 5.3, 9.585], [2.919, 6.716, 10.533], [8.932, 6.011, 6.872], [7.567, 1.901, 8.916], [1.704, 9.332, 5.695], [7.331, 7.384, 8.969], [5.222, 1.766, 1.81], [4.879, 2.158, 9.538], [1.647, 2.393, 4.148], [8.288, 10.4, 0.458], [3.186, 4.11, 9.943], [1.692, 9.434, 8.248], [9.36, 1.741, 3.787], [4.156, 2.464, 4.282], [9.841, 8.322, 7.789], [7.795, 9.455, 3.041], [4.682, 5.252, 4.447], [9.484, 6.058, 10.268], [7.137, 9.465, 5.689], [6.405, 6.766, 6.597], [4.375, 0.061, 5.397], [2.273, 1.591, 6.399], [4.429, 8.169, 5.409], [9.173, 7.987, 4.998], [3.013, 7.057, 7.058], [10.178, 3.14, 9.739], [2.304, 0.015, 3.422], [7.868, 4.875, 1.705], [5.7, 10.56, 10.534], [2.171, 1.615, 9.738], [6.596, 0.729, 3.882], [1.252, 7.095, 4.783], [10.307, 4.139, 4.652], [2.242, 4.769, 4.705], [2.508, 2.342, 1.659], [7.994, 7.743, 0.948], [1.71, 8.492, 1.456], [6.474, 3.989, 6.439], [7.737, 2.15, 1.477], [7.714, 9.85, 8.212], [0.788, 5.31, 6.982], [3.874, 0.175, 8.175], [0.331, 0.601, 0.94], [3.259, 7.541, 3.155], [7.807, 1.455, 6.054], [3.237, 9.939, 0.287], [5.143, 8.757, 8.116]], "Zr": [[5.995, 2.155, 5.284], [6.726, 0.204, 1.741], [1.295, 8.698, 3.533], [6.279, 3.519, 8.484], [0.762, 6.697, 0.763], [2.632, 5.593, 8.374], [8.734, 8.851, 9.792], [10.175, 6.092, 5.306], [0.613, 1.2, 2.861], [8.61, 10.592, 4.637], [9.851, 4.909, 8.477], [8.992, 3.691, 3.177], [9.131, 1.349, 7.598], [5.681, 9.241, 4.29], [8.085, 8.05, 6.822], [3.428, 9.244, 6.909], [6.17, 3.562, 1.819], [1.299, 9.969, 10.173], [5.908, 0.188, 8.591], [3.88, 8.13, 1.301], [9.286, 1.642, 0.198], [1.385, 3.506, 0.244]]}}, "structure_relaxed_by_dft": {"cubic_cell_side_angstrom": 10.591, "positions_angstrom": {"Al": [[4.371, 5.352, 0.093], [3.011, 1.085, 4.736], [5.691, 7.101, 8.166], [0.453, 9.346, 6.97]], "Hf": [[1.25, 3.426, 5.953], [3.883, 1.221, 0.443], [8.331, 7.49, 2.931], [3.016, 3.825, 3.16], [6.551, 5.501, 5.014], [7.436, 5.972, 10.587], [3.251, 6.586, 4.988], [3.307, 2.078, 8.089]], "O": [[4.362, 4.547, 1.823], [6.893, 3.565, 3.847], [4.822, 5.663, 8.721], [9.923, 10.553, 6.302], [2.867, 3.903, 7.293], [8.458, 5.639, 4.083], [5.392, 6.807, 0.598], [0.034, 8.421, 10.314], [10.204, 2.978, 7.148], [10.322, 2.928, 1.724], [7.845, 4.657, 8.911], [10.346, 7.131, 2.538], [5.322, 1.947, 7.233], [10.359, 10.021, 3.487], [5.993, 4.342, 10.52], [10.039, 0.303, 9.165], [5.173, 9.464, 2.285], [6.501, 7.281, 3.836], [1.563, 4.917, 1.714], [0.996, 5.272, 9.602], [2.921, 6.704, 10.512], [8.911, 6.007, 6.869], [7.564, 1.896, 8.922], [1.701, 9.315, 5.683], [7.318, 7.377, 8.962], [5.23, 1.767, 1.802], [4.866, 2.172, 9.531], [1.645, 2.408, 4.148], [8.288, 10.396, 0.448], [3.184, 4.116, 9.969], [1.689, 9.443, 8.233], [9.372, 1.752, 3.8], [4.159, 2.468, 4.261], [9.85, 8.305, 7.784], [7.801, 9.447, 3.03], [4.679, 5.262, 4.438], [9.472, 6.095, 10.241], [7.132, 9.459, 5.678], [6.401, 6.766, 6.585], [4.367, 0.067, 5.388], [2.28, 1.586, 6.378], [4.438, 8.167, 5.427], [9.171, 7.986, 4.99], [3.017, 7.052, 7.069], [10.172, 3.127, 9.721], [2.305, 0.026, 3.419], [7.858, 4.897, 1.714], [5.689, 10.574, 10.523], [2.178, 1.621, 9.742], [6.6, 0.726, 3.868], [1.26, 7.081, 4.764], [10.324, 4.152, 4.638], [2.258, 4.768, 4.742], [2.51, 2.337, 1.668], [7.979, 7.745, 0.945], [1.719, 8.463, 1.459], [6.438, 3.992, 6.438], [7.744, 2.159, 1.494], [7.728, 9.842, 8.205], [0.78, 5.317, 6.989], [3.876, 0.161, 8.197], [0.331, 0.605, 0.936], [3.289, 7.558, 3.167], [7.788, 1.445, 6.061], [3.228, 9.938, 0.294], [5.153, 8.749, 8.104]], "Zr": [[5.988, 2.153, 5.278], [6.724, 0.195, 1.734], [1.298, 8.698, 3.53], [6.261, 3.526, 8.483], [0.748, 6.685, 0.763], [2.63, 5.596, 8.398], [8.739, 8.828, 9.792], [10.174, 6.094, 5.312], [0.619, 1.207, 2.857], [8.612, 10.59, 4.62], [9.838, 4.907, 8.471], [8.998, 3.697, 3.176], [9.122, 1.339, 7.594], [5.676, 9.235, 4.288], [8.074, 8.056, 6.827], [3.429, 9.242, 6.908], [6.166, 3.561, 1.838], [1.294, 9.976, 10.158], [5.913, 0.186, 8.579], [3.882, 8.132, 1.295], [9.271, 1.642, 0.197], [1.385, 3.488, 0.24]]}}, "run_times": ["melt and quench on the learned potential PET-MAD-S 1.6 (with VASP's single points, to correct its pressure), 6 runs (97 to 102 atoms): 3,889 to 7,579 s each on 4 vCPUs (AMD EPYC, Intel Xeon).", "r²SCAN+rVV10 relaxation in VASP, 6 runs (97 to 102 atoms): 252 to 654 s each on 16 vCPUs (AMD EPYC, Intel Xeon).", "r²SCAN response to a field in VASP, 4 runs (97 to 102 atoms): 1,072 to 1,877 s each on 16 vCPUs (AMD EPYC, Intel Xeon).", "r²SCAN+rVV10 force constants in VASP, 4 runs (97 to 102 atoms): 568 to 700 s each on 16 vCPUs (AMD EPYC, Intel Xeon).", "r²SCAN+rVV10 elastic constants in VASP, 6 runs (97 to 102 atoms): 718 to 1,230 s each on 16 vCPUs (AMD EPYC, Intel Xeon).", "HSE06 levels in VASP, 4 runs (97 to 102 atoms): 240 to 299 s each on 16 vCPUs (AMD EPYC).", "r²SCAN optical spectrum in VASP, 4 runs (97 to 102 atoms): 799 to 1,360 s each on 16 vCPUs (AMD EPYC)."]}